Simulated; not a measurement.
{"formula": "RbKPb2Cl6", "space_group": "Amm2", "property": "refractive index and optical absorption", "method": {"name": "r²SCAN with spin–orbit coupling, by independent particles, with the shift that would give HSE06's gap without the coupling, and without excitons, local fields or phonons", "program": "dft", "known_error": "In our tests it missed 15 measured gaps of compounds of Tl, Pb or Bi by 0.4 eV on average, mostly too low, and eight refractive indices were 4% too high."}, "notes": ["Each transition is smeared by 0.1 eV, which limits how well an onset is placed.", "If this is a halide perovskite, its gap with the coupling is far too narrow: in our tests by 0.5 eV with germanium, and in static cubic cells by 1.1 to 2.1 with tin and 1.5 with lead.", "The remaining notes are on the crystal's structure and ground state.", "Without spin–orbit coupling, the gap in r²SCAN+rVV10 of a halide of Tl or Pb is typically about 10% too narrow.", "With spin–orbit coupling a gap in r²SCAN+rVV10 is usually too narrow, so it needn't be nearer the real one than the gap without."], "values": {"refractive_index_at_long_wavelengths": 1.92, "electronic_permittivity": 3.68, "refractive_index_at_589_nm": 2.06, "refractive_index_at_589_nm_by_polarisation": {"along a": 2.12, "along b": 2.02, "along c": 2.03}, "birefringence_at_long_wavelengths": 0.052, "birefringence_at_589_nm": 0.096, "abbe_number": null, "onset_of_direct_absorption_at_1_per_μm_eV": 2.3, "onset_above_band_gap_eV": 0.09, "onset_of_direct_absorption_at_10_per_μm_eV": 3.45, "direct_absorption_at_589_nm_per_μm": 0, "efficiency_of_an_ideal_solar_cell_0.5_μm_thick_by_direct_absorption_percent": 15.1}, "structure": {"cell": {"a": 5.637, "b": 10.815, "c": 10.854}, "sites": [["Rb", "2a", 0, 0, 0], ["K", "2a", 0, 0, 0.4339], ["Pb", "4e", 0.5, 0.2446, 0.7338], ["Cl", "2b", 0.5, 0, 0.1686], ["Cl", "2b", 0.5, 0, 0.8315], ["Cl", "4d", 0, 0.227, 0.2383], ["Cl", "4e", 0.5, 0.1666, 0.481]], "relaxed_in": "r²SCAN+rVV10", "starting_structure": "a calculated one, made by putting other elements into a structure from the Materials Project or the Crystallography Open Database and relaxing it with the learned potential PET-OMat"}, "ground_state": {"method": "r²SCAN+rVV10", "program": "dft", "energy_above_hull_meV_per_atom": 63, "magnetic_order": "none"}, "notes_on_the_results": {"notes": ["Every transition is moved up by 0.36 eV, which without the coupling would make the least direct gap 3.29 eV, as in HSE06. The coupling narrows r²SCAN's least direct gap by 1.06 eV, to 1.88 eV, which the shift makes 2.23 eV. It narrows r²SCAN's band gap by 1.08 eV, and the same change turns the 3.29 eV in HSE06 into 2.21 eV.", "The polarisations' onsets lie close together: their spread, from where one reaches 1 per μm to where all do, is 0.07 eV.", "Up to 9 eV, the mean ε₂, smoothed by 0.1 eV, has peaks of 3.9 at 5.3 eV and 2.7 at 6.7 eV.", "The mean index rises by 0.1010 from 656 to 486 nm, for an Abbe number of 10.5, which doesn't count, since the crystal absorbs at or near those wavelengths.", "Sunlight (AM1.5G) offers 10.4 mA/cm² above the band gap of 2.21 eV, of which a film 500 nm thick on a mirror, with no reflection at its front, absorbs 8.6. With only the radiative loss of a perfect absorber with that gap, a film's efficiency would be 15.1%.", "Without the coupling, by the same functional and shift, absorption would reach 1 per μm at 3.35 eV, which is 0.06 eV above its band gap of 3.29 eV; the spread between polarisations would be 0.25 eV; the index at 589 nm would be 1.94; the Abbe number would be 15.1; a film's efficiency would be 1.9%."]}, "run_times": {"this_property": ["r²SCAN single point, 2 runs (10 atoms): 5 s (36 k-points) and 22 s (128 k-points) on 4 vCPUs.", "r²SCAN single point with band energies, 2 runs (10 atoms, 36 k-points): 13 s (bands at 19 k-points) and 19 s (bands at 53 k-points) on 4 vCPUs.", "HSE06 single point with band energies (10 atoms, 36 k-points, bands at 2 k-points): 13 s on 16 vCPUs (AMD EPYC).", "r²SCAN+SOC single point with band energies (10 atoms, 36 k-points, with a search for the band edges over many further k-points): 22 s on 16 vCPUs (Intel Xeon).", "r²SCAN+SOC single point with independent-particle optics (10 atoms, 64 k-points, 1,728-point k-mesh for the optics, 204 bands): 9.2 min on 16 vCPUs (Intel Xeon).", "r²SCAN single point with independent-particle optics (10 atoms, 64 k-points, 1,728-point k-mesh for the optics, 102 bands): 45 s on 16 vCPUs (Intel Xeon).", "r²SCAN single point with independent-particle optics (10 atoms, 48 k-points, 12-point k-mesh for the optics, 102 bands, k·p interpolation between the k-points): 50 s on 4 vCPUs (Intel Xeon).", "Together these used 2.9 vCPU-hours."]}}